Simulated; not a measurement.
{"formula": "Pt3Cu2In", "space_group": "Cmmm", "property": "Bader charges", "method": {"name": "r²SCAN, with Bader's analysis of the density", "program": "our DFT code", "known_error": "In our tests on over 100 crystals, our DFT code's and VASP's mean charges of an element differed by 0.01 e in the median, and by about 0.3 e at most, in perchlorates, where our DFT code's match a calculation with all the electrons."}, "notes": ["Sites are numbered by element in the order of the structure's list, and are given only where an element's atoms differ by 0.05 e or more.", "A Bader charge is not an oxidation state: in a salt it's usually smaller, and in an alloy it also counts how the atoms share the space.", "Our own script averages the atoms' charges, and gives any maximum of the density on a bond between two like atoms of a non-metal or metalloid to those atoms.", "Electrons between the atoms, as in an electride, count as an atom's unless the density has a maximum there.", "The values leave out spin–orbit coupling."], "structure": {"cell": {"a": 4.061, "b": 12.159, "c": 7.155}, "sites": [["Pt", "4k", 0, 0, 0.2262], ["Pt", "8n", 0, 0.3346, 0.237], ["Cu", "2b", 0.5, 0, 0], ["Cu", "2c", 0.5, 0, 0.5], ["Cu", "4i", 0, 0.17, 0], ["In", "4j", 0, 0.1556, 0.5]], "relaxed_in": "r²SCAN", "starting_structure": "a calculated one from the Alexandria database"}, "values": {"mean_charges_e": {"Pt": -0.57, "Cu": 0.37, "In": 0.96}, "charges_of_unlike_sites_e": {"Cu1": 0.4, "Cu2": 0.29, "Cu3": 0.39}, "mean_basin_volumes_Å3": {"Pt": 18.0, "Cu": 10.4, "In": 13.5}}, "ground_state": {"method": "r²SCAN", "program": "our DFT code", "energy_above_hull_meV_per_atom": 17, "magnetic_order": "none"}, "run_times": {"this_property": ["Our DFT code, r²SCAN single point with Bader charges (12 atoms, 480 k-points): 61 s on 4 vCPUs (AMD EPYC)."]}}